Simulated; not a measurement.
{"formula": "AgZnSn", "space_group": "C2/m", "property": "Mössbauer parameters", "of": {"nucleus": "119Sn"}, "method": {"name": "r²SCAN", "program": "dft", "known_error": "In our tests its isomer shifts missed 27 measured ones by 0.12 mm/s on average, and its splittings were typically a quarter off, and too large for tin(II)."}, "notes": ["The parameters are for atoms at rest. Velocities are for the γ ray of 23.87 keV. The splitting has the sign of eQVzz, for the excited level's tabulated quadrupole moment Q of −132 mb (Stone, IAEA, INDC(NDS)-0833, 2021).", "The isomer shift is against CaSnO₃ or SnO₂, from the density at the nucleus by a straight line that is fitted to the measured shifts of 27 sites. How well it ranks similar crystals hasn't been tested.", "Spin–orbit coupling is left out, which can move the gradients at and beside Sn. In our tests it moved some heavy elements' by next to nothing, and Bi's in Bi₂Se₃ by over half.", "The remaining notes are on the crystal's structure and ground state.", "r²SCAN puts grey tin, the reference for Sn, about 0.1 eV per atom too far below white tin, the metal (against the real difference in Mehl et al., arXiv:2010.07168). So a metal's formation energy can be about 0.1 eV too high for each Sn atom, as our fit to measured intermetallics also finds, with a wide scatter. That changes its energy above the hull only where elemental Sn is a competing phase."], "values": {"sites": {"Sn": {"isomer_shift_mm_per_s": 2.48, "quadrupole_splitting_mm_per_s": -0.5, "Vzz_1e21_V_per_m2": 5.85, "asymmetry": 0.41, "Vzz_axis": "along a"}}}, "structure": {"cell": {"a": 9.062, "b": 4.215, "c": 6.637, "beta": 107.83}, "sites": [["Ag", "4i", 0.1181, 0, 0.4086], ["Zn", "4i", 0.3983, 0, 0.3096], ["Sn", "4i", 0.327, 0, 0.8598]], "relaxed_in": "r²SCAN", "starting_structure": "a calculated one from the Alexandria database"}, "ground_state": {"method": "r²SCAN", "program": "dft", "energy_above_hull_meV_per_atom": 127, "magnetic_order": "none"}, "notes_on_the_results": {"notes": ["By Löwdin's projections, Sn's valence shell holds 1.73 s and 3.07 p electrons, of which the p orbital along the axis of Vzz holds 0.96 electrons, and the two across it 1.05 each on average. These counts move charge from anions to cations, so they compare only between sites with like neighbours, and to about 0.03 electron. In our tests an imbalance of under 0.2 electron followed the gradient poorly. In a few test crystals an s electron was worth about +3.6 mm/s of shift, and a p electron −0.4."]}, "run_times": {"this_property": ["r²SCAN single point with electric field gradients, 2 runs (6 atoms): 21 s (1,600 k-points) and 54 s (3,388 k-points) on 16 vCPUs (Intel Xeon).", "r²SCAN single point (6 atoms, 810 k-points): 76 s on 4 vCPUs (Intel Xeon).", "Together these used 25 vCPU-minutes."]}}